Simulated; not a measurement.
{"formula": "CaBPO5", "space_group": "P3_121", "property": "Seebeck coefficient against doping and temperature", "of": {"carriers": "holes"}, "method": {"name": "Boltzmann equation at a constant relaxation time, on r²SCAN's bands with spin–orbit coupling", "program": "The DFT code and BoltzTraP2 26.3.1"}, "notes": ["BoltzTraP2 interpolated the bands from 198 k-points that symmetry leaves distinct, and misses further points near the edges by about 1 meV.", "Each mass is that of one parabolic band with as many holes and the same conductivity or Seebeck coefficient.", "While one sign of carrier conducts, the coefficient depends on how the relaxation time changes with energy, and not on its length. The second set of values has scattering in proportion to the density of states, which in doped crystals missed measurements by more, nearly always falling short, and sometimes had the wrong sign.", "The highest power factor is sought among the dopings of 10¹⁷ to 10²¹ per cm³ that give the coefficient the carriers' own sign, and leave the Fermi level within 0.5 eV of the gap.", "Doping only moves the Fermi level in the static crystal's bands, which is crude at 10²¹ per cm³. Phonon drag and polarons are left out, and whether the crystal can be so doped or so heated isn't calculated.", "The remaining notes are on the crystal's structure and ground state.", "The gap in r²SCAN is typically 20 to 30% too narrow, by our tests."], "caution": "Some of these results are doubtful; see the notes after them.", "structure": {"cell": {"a": 6.623, "c": 6.723}, "sites": [["Ca", "3a", 0.3982, 0, "1/3"], ["B", "3a", 0.8977, 0, "1/3"], ["P", "3b", 0.4186, 0, "5/6"], ["O", "3b", 0.9521, 0, "5/6"], ["O", "6c", 0.1368, 0.6033, 0.3193], ["O", "6c", 0.158, 0.3502, 0.0403]], "relaxed_in": "r²SCAN", "starting_structure": "a calculated one from the Materials Project"}, "values": {"net_doping_per_cm3": [1e+18, 1e+19, 1e+20, 1e+21], "seebeck_coefficient_microvolt_per_K": {"300 K": [659, 462, 270, 93], "600 K": [726, 528, 329, 128], "900 K": [749, 550, 351, 146]}, "seebeck_coefficient_with_scattering_by_density_of_states_microvolt_per_K": {"300 K": [595, 398, 218, 116], "600 K": [726, 528, 334, 155], "900 K": [766, 568, 370, 172]}, "seebeck_coefficient_by_axis_microvolt_per_K": {"a": {"300 K": [587, 389, 193, 5], "600 K": [644, 445, 246, 46], "900 K": [673, 475, 276, 75]}, "c": {"300 K": [666, 468, 276, 96], "600 K": [730, 531, 333, 130], "900 K": [751, 553, 354, 148]}}, "conductivity_over_relaxation_time_1e18_per_ohm_m_s": {"300 K": [0.019, 0.19, 1.9, 18], "600 K": [0.018, 0.18, 1.8, 17], "900 K": [0.017, 0.17, 1.7, 16]}, "conductivity_over_relaxation_time_by_axis_1e18_per_ohm_m_s": {"a": {"300 K": [0.0024, 0.024, 0.21, 0.79], "600 K": [0.0012, 0.012, 0.11, 0.59], "900 K": [0.00079, 0.0079, 0.075, 0.47]}, "c": {"300 K": [0.052, 0.52, 5.2, 51], "600 K": [0.051, 0.51, 5.1, 50], "900 K": [0.049, 0.49, 4.9, 48]}}, "fermi_level_below_the_valence_band_top_eV": {"300 K": [-0.13, -0.07, 0.0, 0.09], "600 K": [-0.31, -0.19, -0.07, 0.08], "900 K": [-0.51, -0.33, -0.15, 0.07]}, "conductivity_mass_in_electron_masses": {"300 K": [1.5, 1.5, 1.5, 1.6], "600 K": [1.6, 1.6, 1.6, 1.7], "900 K": [1.7, 1.7, 1.7, 1.7]}, "seebeck_mass_in_electron_masses": {"300 K": [3.6, 3.6, 3.7, 3.3], "600 K": [3.0, 3.0, 3.0, 2.5], "900 K": [2.4, 2.4, 2.4, 2.0]}, "highest_power_factor_over_relaxation_time_1e10_W_per_m_K2_s": {"300 K": 20, "600 K": 32, "900 K": 37}, "doping_at_that_power_factor_per_cm3": {"300 K": 5e+20, "600 K": 6e+20, "900 K": 7e+20}, "seebeck_coefficient_at_that_power_factor_microvolt_per_K": {"300 K": 152, "600 K": 180, "900 K": 186}, "gap_of_these_bands_eV": 6.22}, "ground_state": {"method": "r²SCAN", "program": "dft", "energy_above_hull_meV_per_atom": 0, "magnetic_order": "none"}, "notes_on_the_results": {"notes": ["The bands have a gap of 6.22 eV, against a gap of 6.22 eV without spin–orbit coupling.", "Within 0.3 eV of their top, the valence bands have maxima at Γ (one valley).", "The values without an axis are for grains of all orientations side by side. It can conduct under 5% as well in the plane of a and b as it does at best, so the coefficient there is of little use."], "on_the_method": {"known_error": "In our only tests with gaps over 1 eV in r²SCAN, on three oxides and TiCoSb, whose gaps reach 2.2 eV, it fell short of all 14 measured coefficients, typically by a third."}}, "run_times": {"this_property": ["r²SCAN+SOC single point with band energies, 3 runs (24 atoms, 48 k-points): from 34 s (bands at 27 k-points) to 1.9 min (bands at 108 k-points) on 16 vCPUs (AMD EPYC), summing to 4.2 min.", "BoltzTraP2, band interpolation and Boltzmann transport (24 atoms, 22 bands, 198 irreducible k-points): 9 s on 4 vCPUs (AMD EPYC).", "BoltzTraP2, band interpolation and search for valleys (24 atoms, 22 bands, 198 irreducible k-points): 3 s on 4 vCPUs (AMD EPYC).", "Together these used 67 vCPU-minutes."]}}